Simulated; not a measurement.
{"formula": "Mg3PN", "space_group": "Pm-3m", "property": "band gap", "method": {"name": "HSE06, without phonons or spin–orbit coupling, but for the values that name the coupling", "program": "dft", "known_error": "In our tests on 150 semiconductors to which it gave 1 to 4 eV, HSE06 missed the measured gap by 0.3 eV on average, and was up to about 1 eV too narrow in ionic ones."}, "caution": "The crystal's structure or ground state is in some doubt; see the notes after the results.", "structure": {"cell": {"a": 4.152}, "sites": [["Mg", "3c", 0, 0.5, 0.5], ["P", "1a", 0, 0, 0], ["N", "1b", 0.5, 0.5, 0.5]], "relaxed_in": "r²SCAN", "starting_structure": "a calculated one from the Open Quantum Materials Database"}, "values": {"band_gap_eV": 2.5, "gap_type": "direct", "valence_top_at": "Γ", "conduction_bottom_at": "Γ", "least_direct_gap_eV": 2.5, "band_gap_with_spin_orbit_eV": 2.48}, "ground_state": {"method": "r²SCAN", "program": "dft", "energy_above_hull_meV_per_atom": 14, "band_gap_eV": 2.2, "magnetic_order": "none"}, "notes_on_the_results": {"notes": ["The gap with spin–orbit coupling is HSE06's, less the 0.02 eV that the coupling takes from the gap in r²SCAN on this structure.", "The remaining notes are on the crystal's structure and ground state.", "The crystal lies 14 meV per atom above another structure of this formula, one built by analogy with a form of Ca₃AsN, in space group Pnma."]}, "run_times": {"this_property": ["HSE06 single point with band energies (5 atoms, 128 k-points, bands at 2 k-points): 8 s on 16 vCPUs (AMD EPYC).", "r²SCAN+SOC single point with band energies (5 atoms, 128 k-points, with a search for the band edges over many further k-points): 14 s on 4 vCPUs (Intel Xeon).", "Together these used 3.1 vCPU-minutes.", "Of these, the runs added for a study of the band edges with spin–orbit coupling (methods run: r²SCAN+SOC) used 56 vCPU-seconds.", "A calculation may also rest on runs that weren't added for it."]}}